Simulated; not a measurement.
{"formula": "Ba3Zn2P4", "space_group": "C2/m", "property": "relaxed structure and formation energy", "method": {"name": "r²SCAN+rVV10", "program": "dft", "known_error": "On compounds with a large volume per atom in our tests, it missed measured formation enthalpies by 0.06 eV per atom and volumes by 1.7% on average. Its competing phases and elements may have used any of our builds. Put on one zero, their energies agreed within 0.13 meV per atom in nine of ten, but about one magnetic run in fifty ended in another state."}, "notes": ["A learned potential took the relaxation's first steps, and DFT finished it. No distortion of lower symmetry was looked for, except any that an order of spins or orbitals brings, so the crystal may be unstable against one.", "The hull is built from a list of measured and predicted phases of these elements, in the same method. Most of those were relaxed by a learned potential and then loosely by DFT, which in a few left the potential's cell as it was.", "A label such as Ba1 counts that element's sites, in the structure's order.", "The formation energy is relative to bcc Ba, hcp Zn and black P (measured enthalpies usually start from red P or else from white P, which lies higher).", "Our list of phases has no other structure of this formula, so none was compared."], "caution": "Some of these results are doubtful; see the notes after them.", "values": {"formation_energy_eV_per_atom": -1.028, "energy_above_hull_meV_per_atom": 8, "cohesive_energy_eV_per_atom": 3.72, "band_gap_eV": 0.0, "states_at_fermi_level_per_eV_per_atom": 0.06, "unenhanced_sommerfeld_coefficient_mJ_per_K2_per_mol_of_atoms": 0.14, "density_g_per_cm3": 4.82, "volume_Å3_per_atom": 25.52, "magnetic_order": "none", "dimensions_of_bonding": 3, "is_polar": false, "nearest_neighbours_Å": {"P–P": 2.24, "Zn–P": 2.47, "Ba–P": 3.12}, "neighbours": {"Ba1": "6 P (2 at 3.12 and 4 at 3.24 Å) [BaP₆ octahedron, angles 83 to 97°]", "Ba2": "7 P at 3.25 to 3.50 Å and 3 Zn (2 at 3.33 and 1 at 3.44 Å) [1 more P at 3.74 Å]", "Zn": "4 P (1 at 2.47, 2 at 2.51 and 1 at 2.57 Å) [ZnP₄, with angles of 98, 112, 117 and 120°]", "P1": "3 Zn (1 at 2.47 and 2 at 2.51 Å) and 4 Ba (1 at 3.12, 2 at 3.25 and 1 at 3.50 Å)", "P2": "1 P at 2.24 Å, 1 Zn at 2.57 Å (P–P–Zn 122°) and 6 Ba (2 at 3.24, 2 at 3.29 and 2 at 3.32 Å)"}, "shortest_distances_of_other_pairs_Å": {"Zn–Zn": 3.28, "Ba–Ba": 3.78}, "lowest_mixture_of_other_formulas": [{"formula": "Ba2ZnP2", "space_group": "Ibam", "share_of_atoms": 0.37, "formation_energy_eV_per_atom": -1.114, "structure_is_by_analogy": true}, {"formula": "BaZn2P2", "space_group": "Pnma", "share_of_atoms": 0.37, "formation_energy_eV_per_atom": -0.853, "structure_is_by_analogy": true}, {"formula": "Ba3P4", "space_group": "Fdd2", "share_of_atoms": 0.259, "formation_energy_eV_per_atom": -1.186, "structure_is_from": "the Materials Project"}], "energy_above_that_mixture_meV_per_atom": 8}, "structure": {"cell": {"a": 16.504, "b": 4.348, "c": 6.996, "beta": 113.8}, "sites": [["Ba", "2a", 0, 0, 0], ["Ba", "4i", 0.1446, 0, 0.5783], ["Zn", "4i", 0.3299, 0, 0.0416], ["P", "4i", 0.2059, 0, 0.1545], ["P", "4i", 0.4874, 0, 0.3303]], "relaxed_in": "r²SCAN+rVV10", "before_relaxation": {"source": "a calculated one, made by putting other elements into a structure from the Materials Project or the Crystallography Open Database and relaxing it with the learned potential PET-OMat", "space_group": "C2/m", "cell": {"a": 16.584, "b": 4.411, "c": 7.055, "beta": 112.98}, "sites": [["Ba", "2a", 0, 0, 0], ["Ba", "4i", 0.1436, 0, 0.5817], ["Zn", "4i", 0.3289, 0, 0.0383], ["P", "4i", 0.2051, 0, 0.1547], ["P", "4i", 0.4887, 0, 0.331]]}}, "notes_on_the_results": {"notes": ["The states at the Fermi level are averaged over about 0.1 eV. Its bands overlap so little that this average may be what gives it most of them, so they and the Sommerfeld coefficient are only rough.", "Through its 6 P, Ba1 shares faces with 2 Ba, edges with 4 Ba and 4 Zn, and corners with 12 Ba (Ba–P–Ba 124 to 144°) and 2 Zn. Through its 7 P, Ba2 shares faces with 4 Ba, edges with 5 Ba and 3 Zn, and corners with 6 Ba and 7 Zn. Through its 4 P, Zn shares edges with 5 Ba and 2 Zn, and corners with 8 Ba and 2 Zn (Zn–P–Zn 120°).", "The relaxed crystal is itself among the listed phases, one built by analogy with a form of Ba₃Zn₂As₄.", "No moments survive from a start with parallel spins.", "It has no gap, as the valence and conduction bands overlap, by at least 0.12 eV.", "Its bands, in r²SCAN+rVV10, touch or overlap only slightly, and that functional can close a real gap."]}, "run_times": {"relaxation_and_ground_state": ["The learned potential PET-MAD, first guess at the structure, which DFT may not use (9 atoms): 11 s on 4 vCPUs (Intel Xeon).", "r²SCAN+rVV10 single point, 2 runs (9 atoms): 9 s (135 k-points, light settings) and 12 s (48 k-points, spin-polarised) on 4 vCPUs (AMD EPYC).", "r²SCAN+rVV10 single point, 2 runs (9 atoms): 6 s (135 k-points, spin-polarised, light settings) and 9 s (384 k-points) on 16 vCPUs (AMD EPYC).", "r²SCAN+rVV10 relaxation (9 atoms, 200 k-points, 4 steps): 11 s on 16 vCPUs (AMD EPYC).", "r²SCAN+rVV10 single point with band energies, 3 runs (9 atoms, 192 k-points): from 7 s (bands at 10 k-points) to 11 s (bands at 282 k-points) on 16 vCPUs (AMD EPYC), summing to 26 s.", "Together these used 16 vCPU-minutes."]}}